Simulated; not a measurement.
{"formula": "Rb2Zn2AsP", "space_group": "P-6m2", "property": "point defect", "of": {"defect": "O on P's site"}, "method": {"name": "r²SCAN+rVV10 supercell at one k-point, searched from several starting structures in PBEsol, corrected for its size, and set against HSE06's band edges", "program": "VASP 6.6.1, with our DFT code for the band edges and the permittivity, and pydefect 0.10.1 for the correction"}, "notes": ["Charges from +1 to −1 were calculated, in a supercell of 54 atoms whose images lie 10.8 Å apart. There, at one mean-value k-point, away from Γ, VASP relaxed twelve defect structures with PBEsol, and then, with r²SCAN+rVV10, the best at each charge that the defect held. A relaxation stops, often at its first step in the second functional, once it is predicted to gain under 4 meV more in the first or 8 meV in the second, and that gain is counted. One that runs out of steps may have up to 50 meV left. The size correction (after Kumagai and Oba) uses a static permittivity of 6.7 to 13.0 by axis.", "O₂ is taken as no richer than at 1000 K and 1 bar, and all else is at 0 K.", "Only the nearest neighbours are listed, so longer bonds may be left out."], "caution": "Some of these results are doubtful; see the notes after them.", "values": {"host_band_gap_eV": 1.18, "stable_charges": [1, 0], "further_charges_may_be_stable": true, "transition_levels": [{"charges": "+1/0", "above_valence_band_eV": null, "below_conduction_band_eV": null}], "formation_energy_with_fermi_level_at_valence_band_top_eV": {"+1": 2.15, "0": null, "-1": 4.5}, "formation_energy_with_fermi_level_in_mid_gap_eV": 2.74, "growth_for_these_energies": {"favours_the_defect": "most", "chemical_potentials_from_elements_at_0_K_eV": {"O": -4.29, "P": -1.32}, "in_equilibrium_with": ["the phases into which the crystal would decompose, in its place", "solid RbZnAs (structure by analogy)", "solid RbZnP (structure by analogy)", "solid RbZn₁₃ from the Materials Project", "solid Rb₄ZnAs₂ (structure by analogy)", "solid Rb₃PO₄ from the Materials Project"]}, "unpaired_electrons": {"+1": 0, "0": 1}}, "structure": {"cell": {"a": 4.144, "c": 10.777}, "sites": [["Rb", "2g", 0, 0, 0.2472], ["Zn", "1c", "1/3", "2/3", 0], ["Zn", "1f", "2/3", "1/3", 0.5], ["As", "1d", "1/3", "2/3", 0.5], ["P", "1e", "2/3", "1/3", 0]], "relaxed_in": "r²SCAN+rVV10", "starting_structure": "a calculated one from the Open Quantum Materials Database"}, "ground_state": {"method": "r²SCAN+rVV10", "program": "our DFT code", "energy_above_hull_meV_per_atom": 7, "magnetic_order": "none"}, "notes_on_the_results": {"notes": ["Aligned by the mean electrostatic potential, HSE06's valence-band top lies 0.23 eV below r²SCAN+rVV10's, and its conduction-band bottom 0.14 eV above r²SCAN+rVV10's, whose gap is 0.81 eV with the supercell's settings. Unless it is said below, a deep level stays put while those edges move, so its depth changes by that edge's shift.", "It isn't known whether the defect can turn negative.", "At a charge of +1, it has 2 Zn at 1.96 Å, where P had 3 Zn at 2.39 Å (of which 1 Zn is now 3.72 Å away), and lies 0.6 Å off the site, and one Zn atom has moved 0.7 Å away from the defect's site. At a charge of 0 the defect has the localised electron. 26% of its orbital is on one Zn, with 17% in all on two P, 8% on one O and 14% in all on two Rb nearby. The Zn's 2 bonds to P, of 2.23 Å, lengthen by 0.13 Å. The angle between those two bonds closes from 154° to 127°.", "At a charge of −1 it or the atoms near it can rearrange, but the best such structure that was found misses being stable by 0.32 eV where it comes nearest: it has 2 Zn at 1.95 to 2.00 Å and 1 Rb at 2.76 Å, where P had 3 Zn at 2.39 Å (of which 1 Zn is now 3.27 Å away), and lies 1.0 Å off the site.", "These energies put the crystal 7 meV per atom above its competing phases of other formulas, which is within the functional's error, so it is taken as level with them, which narrows the chemical potentials' range or fixes them.", "The following capture's numbers are only for information, and aren't settled, since the energy of one of its two charges isn't. At a charge of 0 the defect can capture a hole from the valence-band top, which frees 0.85 eV. The atoms then move, by 6.5 amu^½ Å in mass-weighted distance, and give 0.74 eV to phonons, so the emission peaks at 0.11 eV. Of that relaxation, 0.08 eV is the correction for the cell's size, mostly for the ions' polarisation beyond it. The motion and its forces are only those within the cell. By the forces that set off that motion, the phonons' mean energy is 20 meV, and so the Huang–Rhys factor is 36. That makes the band 0.29 eV wide at half its height in the cold, and 0.47 eV at 300 K. The two states' parabolas cross 0.00 eV up, which is the classical barrier to capture without light. Any error in HSE06's gap passes into these energies.", "At a charge of 0 the electron is loosely trapped. In our tests such ones came out up to 1.1 eV deeper than in HSE06, so that charge's energy and levels aren't settled.", "These numbers aren't settled, and are only for information. With the Fermi level at the valence-band top, the formation energy came out at 3.00 eV at a charge of 0. A localised carrier's energy is from an orbital of the distorted cell without it, and moves with its band edge from r²SCAN to HSE06. Counted from the valence-band top, the runs put the level (+1/0) at 0.85 eV.", "The remaining notes are on the crystal's structure and ground state.", "At its size, the gap in r²SCAN+rVV10 is typically 20 to 40% too narrow, by our tests, and can be under half the real one."], "on_the_method": {"known_error": "Twenty donors' levels were 0.15 eV from measured ones on average, but the seven deeper than 0.1 eV were 0.4 off and the worst 1.4; formation energies were 0.5 eV off for Schottky and Frenkel pairs, nearly all in halides, and a like calculation of neutral oxygen vacancies was 0.8 eV off."}}, "run_times": {"this_property": ["Our DFT code, r²SCAN single point, 2 runs (6 atoms): 12 s (324 k-points) and 13 s (108 k-points) on 4 vCPUs (Intel Xeon).", "Our DFT code, r²SCAN single point with band energies, 3 runs (6 atoms): from 11 s (192 k-points, bands at 3 k-points) to 33 s (192 k-points, bands at 87 k-points) on 4 vCPUs (Intel Xeon), summing to 56 s.", "Our DFT code, HSE06 single point with band energies (6 atoms, 147 k-points, bands at 1 k-point): 38 s on 16 vCPUs (Intel Xeon).", "Our DFT code, r²SCAN DFPT Γ-point phonons, permittivity and Born charges with their ground state (6 atoms, 192 k-points, 3,200-point k-mesh for the density and further k-points of its own for the field's response): 1.7 min on 16 vCPUs (Intel Xeon).", "pydefect, finite-size charge corrections, 13 runs: 2 to 4 s each on 4 vCPUs, summing to 33 s.", "Its runs, timed or not, include those on the perfect crystal, and any on an element, but not those behind its hull of competing phases."]}}